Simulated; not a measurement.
{"formula": "KBi2CuS4", "space_group": "Cmc2_1", "property": "point defect", "of": {"defect": "Cu vacancy"}, "method": {"name": "r²SCAN supercell at one k-point, searched from several starting structures in PBEsol, corrected for its size, and set against HSE06's band edges", "program": "VASP 6.6.1, with our DFT code for the band edges and the permittivity, and pydefect 0.10.1 for the correction", "known_error": "This sort of defect wasn't checked systematically, but donors' levels deeper than 0.1 eV were 0.4 eV from measured ones on average, and anion vacancies' 0.6 eV, and localised holes were up to 0.8 eV too deep; formation energies were 0.5 eV off for Schottky and Frenkel pairs, nearly all in halides, and a like calculation of neutral oxygen vacancies was 0.8 eV off."}, "notes": ["Charges from +1 to −1 were calculated, in a supercell of 80 atoms whose images lie 12.2 Å apart. There, at one mean-value k-point, away from Γ, VASP relaxed eight defect structures with PBEsol, and then, with r²SCAN, the best at each charge that the defect held. A relaxation stops, often at its first step in the second functional, once it is predicted to gain under 4 meV more in the first or 8 meV in the second, and that gain is counted. One that runs out of steps may have up to 50 meV left. The size correction (after Kumagai and Oba) uses a static permittivity of 30 to over 200 by axis.", "Only the nearest neighbours are listed, so longer bonds may be left out.", "The remaining notes are on the crystal's structure and ground state.", "The ground state's two gaps alone don't show whether spin–orbit coupling has inverted the bands.", "r²SCAN puts Cu's and Ag's filled d levels too high, so such a compound's gap is typically 0.6 to 1.1 eV too narrow, and can close.", "With spin–orbit coupling a gap in r²SCAN is usually too narrow, unless the bands are inverted, so it needn't be nearer the real one than the gap without."], "caution": "Some of these results are doubtful; see the notes after them.", "values": {"host_band_gap_eV": 1.5, "stable_charges": [0, -1], "further_charges_may_be_stable": true, "transition_levels": [{"charges": "0/-1", "above_valence_band_eV": 0.17, "below_conduction_band_eV": 1.33}], "formation_energy_with_fermi_level_at_valence_band_top_eV": {"+1": 1.07, "0": 0.92, "-1": 1.09}, "formation_energy_with_fermi_level_in_mid_gap_eV": 0.34, "growth_for_these_energies": {"favours_the_defect": "most", "chemical_potentials_from_elements_at_0_K_eV": {"Cu": -0.03}, "in_equilibrium_with": ["solid BiCuS₂ from the Materials Project", "solid KBiS₂ from the Materials Project", "solid Cu₃S₂ (structure by analogy)", "solid K₂Bi₈S₁₃ (structure by analogy)"]}, "opposite_growth": {"chemical_potentials_from_elements_at_0_K_eV": {"Cu": 0.0}, "in_equilibrium_with": ["elemental Cu"], "adds_to_formation_energy_eV": 0.03}, "unpaired_electrons": {"0": 1, "-1": 0}}, "structure": {"cell": {"a": 4.022, "b": 13.821, "c": 14.33}, "sites": [["K", "4a", 0, 0.1112, 0], ["Bi", "4a", 0, 0.3493, 0.2098], ["Bi", "4a", 0, 0.3817, 0.827], ["Cu", "4a", 0, 0.1486, 0.5262], ["S", "4a", 0, 0.0158, 0.78], ["S", "4a", 0, 0.2546, 0.373], ["S", "4a", 0, 0.2671, 0.6431], ["S", "4a", 0, 0.4289, 0.0065]], "relaxed_in": "r²SCAN", "starting_structure": "a measured one from the Crystallography Open Database"}, "ground_state": {"method": "r²SCAN", "program": "our DFT code", "energy_above_hull_meV_per_atom": 1, "magnetic_order": "none"}, "notes_on_the_results": {"notes": ["Aligned by the mean electrostatic potential, HSE06's valence-band top lies 0.61 eV below r²SCAN's, and its conduction-band bottom 0.01 eV above r²SCAN's, whose gap is 0.87 eV with the supercell's settings. These values leave out spin–orbit coupling, which narrows the ground state's gap by 0.58 eV. Unless it is said below, a deep level stays put while those edges move, so its depth changes by that edge's shift.", "At the level (0/−1) the hole is localised on a pair of Cu that were 3.97 Å apart. Its energy is taken from the orbital that it empties, in the distorted cell with that orbital filled, since r²SCAN would spread it out, and moves with the valence-band top from r²SCAN to HSE06. In our tests holes that spread this far over their neighbours came out 0.2 to 0.3 eV too deep in a cell of the usual size. So this acceptor may really be shallow. It isn't known whether the defect can turn positive, since no starting structure put a second hole into the first one's distortion.", "At a charge of −1, its 4 nearest S (at first 2.30 to 2.64 Å away) move about 0.1 Å outwards. At a charge of 0 the defect has the localised hole. It is shared by two Cu, which close from 3.97 to 3.83 Å and hold 27% and 24% of its orbital.", "At a charge of +1 it or the atoms near it can rearrange, but the best such structure that was found misses being stable by 0.15 eV where it comes nearest: one S atom nearby moves 1.0 Å towards the site, and then has 1 S at 2.12 Å, while one other S atom moves 0.7 Å towards the site.", "The following capture's numbers are only for information, and aren't settled, since the carrier is loosely trapped, and in GaN such a one's emission came out 0.8 eV too low. At a charge of 0 the defect can capture an electron from the conduction-band bottom, which frees 1.33 eV. The atoms then move, by 3.7 amu^½ Å in mass-weighted distance, and give 0.22 eV to phonons, so the emission peaks at 1.11 eV. Of that relaxation, 0.10 eV is the correction for the cell's size, mostly for the ions' polarisation beyond it. The motion and its forces are only those within the cell. By the forces that set off that motion, the phonons' mean energy is 20 meV, and so the Huang–Rhys factor is 11. That makes the band 0.15 eV wide at half its height in the cold, and 0.26 eV at 300 K. The two states' parabolas cross 1.4 eV up, which is the classical barrier to capture without light. Any error in HSE06's gap passes into these energies.", "With the Fermi level less than 0.41 eV below the conduction-band bottom its energy is below zero, so it would form until it had pushed the Fermi level back."]}, "run_times": {"this_property": ["Our DFT code, r²SCAN single point (16 atoms, 24 k-points): 19 s on 4 vCPUs (AMD EPYC).", "Our DFT code, HSE06 single point (16 atoms, 40 k-points): 87 s on 32 vCPUs (AMD EPYC).", "Our DFT code, r²SCAN single point with band energies (16 atoms, 54 k-points, bands at 4 k-points): 24 s on 4 vCPUs (AMD EPYC).", "Our DFT code, r²SCAN DFPT Γ-point phonons, permittivity and Born charges with their ground state (16 atoms, 80 k-points, 363-point k-mesh for the density and further k-points of its own for the field's response): 12 s on one H100 GPU.", "Our DFT code, r²SCAN DFPT Γ-point phonons with their ground state (16 atoms, 240 k-points): 2.5 min on 16 vCPUs (AMD EPYC).", "pydefect, finite-size charge corrections, 13 runs: 2 to 3 s each on 4 vCPUs, summing to 34 s.", "Its runs, timed or not, include those on the perfect crystal, and any on an element, but not those behind its hull of competing phases."]}}